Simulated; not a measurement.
{"material": "amorphous ZrO₂", "defect": "Na in place of Zr", "method": "These results are calculated by density functional theory, in the hybrid HSE06 unless a key names another functional. The film is modelled by 6 periodic cells, with no surface, which were chosen from 12 for a low energy and a wide gap. First the learned potential PET-MAD-S 1.6 quenched them from the melt at about 70 K/ps, with springs to keep hot anions from pairing. r²SCAN then aged each by keeping whichever of over 100 local disturbances lowered it, and r²SCAN+rVV10 relaxed it to zero stress. Plain r²SCAN then relaxed its atoms once more. Each site is a random Zr atom of a cell. The film only relaxes about the defect, and isn't melted or annealed with it, so an impurity that was there during growth may be bonded otherwise. Our plane-wave PAW DFT code relaxed each charge at fixed volume and spin, first in r²SCAN (500 eV) from distorted starts and from the neighbouring charges' structures, and then in HSE06 (450 eV) from the best of those, at Γ. Spin–orbit coupling and zero-point motion are left out. Charged cells have Kumagai and Oba's correction, and vertical levels that of Gake et al., both in our own code, with the film's dielectric constants from perturbation theory in r²SCAN, at Γ in one to three of its cells.", "known_error": "In our tests, mostly on vacancies, H and main-group guests in oxides and nitrides, a site's thermodynamic level in HSE06 moved by 0.05 eV in VASP at the same structures (root mean square), by 0.2 in a cell four times as large, and by 0.2 with 60% more starts, which moved a mean of six sites by 0.1. Most hardly moved, and a few by 1 eV or more. Those starts moved HSE06's vertical levels by 0.4 eV, and formation energies in both HSE06 and r²SCAN by 0.2, apart from two sites in Si₃N₄. Where we compared them, HSE06's gaps of such cells lay from about 1.5 eV under measured ones (SiO₂ and AlN) to about 1 over (Nb₂O₅), so whether a level near an edge is in a real film's gap isn't settled.", "check_against_measurements": "In HSE06, eleven vertical levels in amorphous oxides were 0.9 eV from measured absorption, photoemission and detrapping energies (root mean square), which misses our bar of 0.6, though an absorption also has the attraction that these leave out. The error in a change was 1.2 eV, against 2.1 for predicting none. HSE06's thermodynamic levels in two silicate glasses failed against redox potentials in melts: under 80% of pairs were in order, and changes were worse than predicting none. A melt compensates each charge and these cells don't, and the errors follow the defect's charge, by about 1 eV for each unit.", "definitions": "A level is the Fermi level at which two relaxed charges are equal in energy, whatever barrier lies between them. A vertical level keeps the atoms of its first charge, and has no attraction between electron and hole. Each method's edges are its own highest filled and lowest empty levels of the same cell with nothing added. They can be tail states, and they and the film's own traps can lie on the miscoordinated atoms that a fast quench leaves. U is the level at which a charge gains an electron less that at which it loses one. It is given only at sites where every carrier is on or beside the defect, and the spin on the Na changes in both steps with no bond between anions made or broken, so its mean needn't be the difference of the mean levels. A carrier counts as spread if under about half of it lies in a sphere of 15 atoms' volume. So small a cell can't hold a shallow, hydrogen-like state. A state with no unpaired electron is spin-restricted. Each method has its own state of each charge, which is the lowest that it found, except that one with a spread carrier has to be 0.7 eV lower to count, and one with a carrier trapped elsewhere 0.5 eV. Charges that weren't tried can be lower, as the film itself can trap further carriers. A bond is any contact within 0.45 Å of the covalent radii's sum that no third atom bridges at over 80°. Formation energies have the Fermi level at the method's own valence edge, and exchange atoms with bcc Na and ω-Zr. They leave out what the glass itself gained, where undoing the defect shows a gain. If the Na held all the change, its formal valence would be the charge plus 4. An atom's spin or share is that in its Voronoi cell.", "charges_tried": ["−1", "−2", "−3"], "site": "3 of 6", "place_angstrom": [3.31, 3.48, 5.48], "bonds_of_the_Zr_that_was_there_in_r2scan": "O at 2.08, O at 2.09, O at 2.11, O at 2.17, O at 2.20, O at 2.26, O at 2.48, O at 2.53 Å", "the_host_cells_atoms_by_number_of_bonds_in_r2scan": {"O": {"2": 2, "3": 44, "4": 26}, "Zr": {"5": 1, "6": 14, "7": 17, "8": 4}}, "structure_before_relaxing_made_from_the_r2scan_host": {"lattice_angstrom": [[10.934, -0.122, 0.162], [-0.114, 11.28, 0.072], [0.161, 0.07, 10.862]], "positions_angstrom": {"O1": [3.13, 9.31, 3.2], "O2": [2.6, 5.38, 9.8], "O3": [5.47, 4.79, 5.38], "O4": [10.8, 6.61, 10.31], "O5": [4.55, 7.03, 3.26], "O6": [2.62, 10.76, 8.12], "O7": [4.6, 0.75, 9.43], "O8": [3.43, 4.46, 2.07], "O9": [6.38, 7.21, 7.99], "O10": [10.29, 1.44, 11.53], "O11": [7.09, 6.42, 3.68], "O12": [6.81, 1.28, 4.74], "O13": [9.45, -0.11, 6.65], "O14": [0.7, 9.49, 3.93], "O15": [7.52, 9.7, 7.96], "O16": [8.4, 7.69, 9.93], "O17": [2.09, 2.19, 8.44], "O18": [2.09, 0.56, 2.9], "O19": [9.95, 2.79, 7.47], "O20": [8.09, 10.7, 4.19], "O21": [4.83, 9.09, 8.9], "O22": [7.8, 10.85, 10.19], "O23": [1.36, 7.56, 6.01], "O24": [4.35, 2.72, 0.36], "O25": [3.5, 4.63, 7.32], "O26": [9.49, 7.07, 3.08], "O27": [10.01, 9.75, 10.71], "O28": [7.24, 2.45, 10.12], "O29": [2.85, 8.97, 0.73], "O30": [9.56, 6.37, 6.43], "O31": [8.59, 5.69, 1.14], "O32": [11.3, 3.45, 9.98], "O33": [6.01, 9.33, 2.89], "O34": [0.92, 5.54, 1.14], "O35": [10.4, 11.09, 2.65], "O36": [4.42, 11.37, 4.52], "O37": [10.81, 5.21, 4.39], "O38": [1.76, 3.09, 3.58], "O39": [4.76, 0.81, 1.92], "O40": [8.69, 3.93, 5.16], "O41": [4.44, 7.04, 6.27], "O42": [0.84, 10.7, 6.16], "O43": [-0.87, 3.77, 2.12], "O44": [10.79, 1.36, 4.8], "O45": [3.03, 5.32, 4.55], "O46": [4.48, 3.01, 3.83], "O47": [6.97, 3.86, 3.37], "O48": [7.43, 1.69, 7.17], "O49": [7.08, 4.29, 7.31], "O50": [3.61, 6.7, 0.73], "O51": [1.58, 7.08, 3.39], "O52": [0.49, 8.33, 1.2], "O53": [8.52, -2.15, 1.88], "O54": [2.6, 1.38, 5.91], "O55": [9.32, 8.7, 5.12], "O56": [7.27, 0.68, 1.59], "O57": [3.28, 9.25, 5.98], "O58": [-0.09, 0.63, 8.6], "O59": [2.0, -0.06, 10.96], "O60": [5.85, 5.12, 1.22], "O61": [8.75, 4.98, 9.45], "O62": [4.89, 2.57, 6.55], "O63": [2.16, 8.43, 9.18], "O64": [5.61, 5.13, 9.49], "O65": [1.75, 2.48, 11.95], "O66": [5.15, 10.12, 0.27], "O67": [11.18, 5.35, 8.0], "O68": [6.61, 9.12, 5.47], "O69": [5.36, 10.92, 7.0], "O70": [6.27, 7.72, 11.27], "O71": [10.48, 8.63, 8.12], "O72": [1.26, 3.57, 6.27], "Zr73": [6.75, 3.14, 5.47], "Zr74": [9.7, 6.71, 8.46], "Zr75": [10.09, 10.6, 4.74], "Zr76": [8.11, 3.04, 8.47], "Zr77": [9.52, 7.8, 0.93], "Zr78": [0.22, 1.96, 2.57], "Zr79": [1.01, 1.56, 10.16], "Zr80": [1.61, 5.07, 3.0], "Zr81": [6.15, 0.06, 3.25], "Zr82": [8.96, -0.27, 1.03], "Zr83": [0.53, 1.47, 6.7], "Zr84": [10.26, 4.59, 0.39], "Zr85": [1.49, 9.95, 1.99], "Zr86": [1.77, 4.26, 8.33], "Zr87": [4.24, 4.82, 10.97], "Zr88": [5.41, 5.53, 7.36], "Zr89": [6.99, 5.89, -0.26], "Zr90": [7.69, 8.39, 3.82], "Zr91": [8.64, 5.02, 3.35], "Zr92": [4.13, 0.97, 7.46], "Zr93": [3.44, 10.21, 9.93], "Zr94": [5.26, 5.06, 3.3], "Zr95": [5.36, 8.72, 6.94], "Zr96": [4.59, 8.38, 1.72], "Zr97": [3.38, 2.28, 2.22], "Zr98": [1.96, 7.23, 10.82], "Zr99": [10.34, 4.45, 6.24], "Zr100": [7.32, 11.15, 6.26], "Zr101": [2.62, 10.86, 4.73], "Zr102": [10.79, 7.36, 4.73], "Zr103": [9.37, 10.25, 8.75], "Zr104": [3.12, 7.51, 4.69], "Zr105": [1.57, 9.12, 7.35], "Zr106": [6.62, 9.15, 9.83], "Zr107": [5.93, 1.19, 10.98], "Na108": [3.31, 3.48, 5.48]}}, "gap_in_hse06_ev": 5.15, "gap_in_r2scan_ev": 3.99, "levels": [{"charges": "−1/−2", "above_valence_edge_in_hse06_ev": 2.36, "below_conduction_edge_in_hse06_ev": 2.78, "above_valence_edge_in_r2scan_ev": 1.31, "notes_on_hse06": ["Here the spin changes on the atoms beside the Na, and hardly on the Na itself."]}, {"charges": "−2/−3", "above_valence_edge_in_hse06_ev": 1.47, "below_conduction_edge_in_hse06_ev": 3.68, "above_valence_edge_in_r2scan_ev": 0.8, "notes_on_hse06": ["Here the spin changes on the atoms beside the Na, and hardly on the Na itself."]}, {"charges": "−1/−3", "above_valence_edge_in_hse06_ev": 1.92, "below_conduction_edge_in_hse06_ev": 3.23, "above_valence_edge_in_r2scan_ev": 1.06}], "vertical_levels": [{"from_charge": "−2", "to_charge": "−3", "above_valence_edge_in_hse06_ev": 3.17, "below_conduction_edge_in_hse06_ev": 1.98}], "states_in_hse06": [{"charge": "−1", "unpaired_electrons": 0, "carriers": "on or beside the defect", "lowest_of_the_charges_tried_at_fermi_levels": "below 1.92 eV", "formation_energy_in_r2scan_ev": 10.94, "correction_included_in_hse06_ev": 0.26, "bonds_of_the_added_Na": "O at 2.25, O at 2.26, O at 2.27, O at 2.34, O at 2.44, O at 2.46, O at 2.49 Å", "new_bonds_between_anions": ["O25–O62 at 1.44 Å"], "other_minima": [{"uncorrected_energy_over_this_in_hse06_ev": 1.03, "unpaired_electrons": 2, "carriers": "some trapped elsewhere in the film"}], "unpaired_electrons_tried_in_either_method": [0, 2], "starts": {"HSE06": 3, "r²SCAN": 19}, "largest_force_ev_per_angstrom": 0.034, "relaxed_positions_of_atoms_that_moved_over_0.15_angstrom": {"O11": [7.21, 6.5, 3.74], "O25": [3.84, 4.19, 7.6], "O38": [1.67, 3.1, 3.43], "O40": [8.82, 3.89, 5.07], "O45": [3.15, 5.4, 4.41], "O46": [4.61, 3.02, 3.61], "O48": [7.31, 1.82, 7.12], "O49": [7.28, 4.41, 7.25], "O54": [2.57, 1.2, 6.01], "O62": [4.6, 3.01, 7.31], "Zr73": [6.94, 3.25, 5.39], "Zr88": [5.56, 5.57, 7.33], "Zr92": [3.96, 1.01, 7.53], "Na108": [3.19, 3.35, 5.35]}}, {"charge": "−2", "unpaired_electrons": 1, "carriers": "on or beside the defect", "formation_energy_in_r2scan_ev": 12.26, "correction_included_in_hse06_ev": 0.69, "bonds_of_the_added_Na": "O at 2.25, O at 2.29, O at 2.31, O at 2.38, O at 2.45, O at 2.58, O at 2.60, O at 2.73 Å", "atoms_with_most_spin": [{"atom": "O62", "spin": 0.61, "from_the_added_atom_angstrom": 2.6, "bonds": "Zr at 2.07, Zr at 2.21, Na at 2.60 Å"}, {"atom": "O48", "spin": 0.35, "from_the_added_atom_angstrom": 4.7, "bonds": "Zr at 2.07, Zr at 2.14, Zr at 2.32 Å"}], "unpaired_electrons_tried_in_either_method": [1], "starts": {"HSE06": 3, "r²SCAN": 11}, "largest_force_ev_per_angstrom": 0.021, "relaxed_positions_of_atoms_that_moved_over_0.15_angstrom": {"O25": [3.64, 4.63, 7.56], "O38": [1.67, 3.09, 3.45], "O45": [3.14, 5.43, 4.43], "O46": [4.62, 3.02, 3.66], "O49": [7.2, 4.39, 7.29], "O54": [2.6, 1.22, 6.03], "O62": [5.26, 2.55, 6.85], "O72": [1.14, 3.48, 6.38]}}, {"charge": "−3", "unpaired_electrons": 0, "lowest_of_the_charges_tried_at_fermi_levels": "above 1.92 eV", "formation_energy_in_r2scan_ev": 13.06, "correction_included_in_hse06_ev": 1.25, "bonds_of_the_added_Na": "O at 2.25, O at 2.29, O at 2.30, O at 2.30, O at 2.41, O at 2.53, O at 2.60 Å", "unpaired_electrons_tried_in_either_method": [0], "starts": {"HSE06": 2, "r²SCAN": 8}, "largest_force_ev_per_angstrom": 0.02, "relaxed_positions_of_atoms_that_moved_over_0.15_angstrom": {"O2": [2.53, 5.33, 9.94], "O3": [5.63, 4.9, 5.39], "O25": [3.57, 4.8, 7.59], "O38": [1.66, 3.08, 3.46], "O45": [3.14, 5.44, 4.43], "O46": [4.61, 3.04, 3.66], "O54": [2.54, 1.21, 6.0], "O62": [5.01, 2.57, 6.68], "O72": [1.15, 3.5, 6.37]}}]}